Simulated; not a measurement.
{"formula": "TiIr2Al3", "space_group": "Pmc2_1", "property": "orbital make-up of the electronic states", "method": {"name": "r²SCAN, with Löwdin's projections of the states", "program": "our DFT code", "known_error": "In our tests on 61 crystals, our DFT code and VASP agreed within 0.05 eV on a centre and 1 point on a share nine times in ten, but another choice of orbitals often changes a share by 10 to 60% of itself, and typically moves a centre by 0.1 eV, or by 0.3 for an early metal's d and 0.7 for a metal's p."}, "notes": ["Our DFT code projects the states on free atoms' orbitals, made orthogonal by Löwdin's method, and our own script averages over energy, so counts and shares are approximate.", "A shell's centre is the mean energy of the middle 80% of its filled states, over all its element's atoms, and its marks are the means around their 10% and 90% points. Its count includes its share of the bonds, so a formally empty shell has one too.", "Energies are from the Fermi level, and states are counted down to −12 eV, or −17 for Ti 3d and Al 3p. A shell may have gaps between its marks, so its centre is a mean and needn't be a level. Weight in a distant band can pull a mark far out, and the centre too.", "Densities of states are of both spins, and are converged to about 5%, except beside narrow peaks and in dips. Those at the Fermi level are averaged over about 0.1 eV, so beside a steep edge they take in its tail.", "The rest of the states lies in shells that aren't named, such as most elements' outer s, or in no orbital, as between the atoms. Most metals' empty p shells aren't projected on, so their neighbours' counts and shares take in part of that weight.", "These states are calculated without spin–orbit coupling, which would split Ir 5d."], "structure": {"cell": {"a": 4.061, "b": 7.862, "c": 5.662}, "sites": [["Ti", "2a", 0, 0.0946, 0], ["Ir", "2a", 0, 0.4082, 0.1929], ["Ir", "2b", 0.5, 0.0855, 0.7007], ["Al", "2a", 0, 0.2798, 0.5918], ["Al", "2b", 0.5, 0.2262, 0.2979], ["Al", "2b", 0.5, 0.4, 0.8841]], "relaxed_in": "r²SCAN", "starting_structure": "a calculated one from the Alexandria database"}, "values": {"filled_shells": {"Ti 3d": {"electrons_per_atom": 2.8, "centre_eV": -2.32, "lower_mark_eV": -5.2, "upper_mark_eV": -0.4}, "Ir 5d": {"electrons_per_atom": 8.1, "centre_eV": -3.35, "lower_mark_eV": -5.3, "upper_mark_eV": -1.6}, "Al 3p": {"electrons_per_atom": 2.2, "centre_eV": -4.1, "lower_mark_eV": -8.0, "upper_mark_eV": -0.8}}, "states_at_the_fermi_level_per_eV_per_atom": 0.2, "mean_states_per_eV_per_atom_in_ranges_from_the_fermi_level": {"−1.5 to 0 eV": 0.48, "−0.3 to 0 eV": 0.36, "0 to 0.3 eV": 0.17, "0 to 1.5 eV": 0.57}, "shares_at_the_fermi_level_percent": {"Ti 3d": 33, "Al 3p": 31, "Ir 5d": 23, "the rest": 12}, "states_at_the_fermi_level_per_eV_per_atom_of_its_element": {"Ti 3d": 0.4, "Ir 5d": 0.14, "Al 3p": 0.13}}, "ground_state": {"method": "r²SCAN", "program": "our DFT code", "energy_above_hull_meV_per_atom": 93, "magnetic_order": "none"}, "notes_on_the_results": {"notes": ["Within 1.5 eV of the Fermi level the density of states, per eV and atom and averaged over about 0.1 eV, is highest (1.07) at +1.20 eV. Within 1.5 eV of the Fermi level it is lowest (0.16) at +0.20 eV."]}, "run_times": {"this_property": ["Our DFT code, r²SCAN single point with density of states (12 atoms, 315 k-points, 1,728-point k-mesh for the density of states): 51 s on 16 vCPUs (AMD EPYC)."]}}